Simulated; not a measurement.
{"formula": "FeF2", "space_group": "Pbcn", "property": "band gap", "method": {"name": "HSE06, without phonons or spin–orbit coupling", "program": "dft", "known_error": "In our tests on 44 magnetic insulators of 3d metals, HSE06 missed the measured gap, mostly an edge of absorption, by 0.7 eV on average, and was usually too wide."}, "notes": ["Excitations within a partly filled d shell can absorb light far below this gap.", "Coordinates of k are in the reciprocal axes of the conventional cell.", "The remaining notes are on the crystal's structure and ground state.", "r²SCAN+U can choose the wrong magnetic order, or give one to a crystal that really has none."], "caution": "The crystal's structure or ground state is in some doubt; see the notes after the results.", "values": {"band_gap_eV": 3.52, "gap_type": "direct", "valence_top_at": "Γ", "conduction_bottom_at": "Γ", "least_direct_gap_eV": 3.52, "sizes_of_the_largest_moments_within_atomic_spheres_μB": {"Fe": 3.48}}, "measured": ["Measured on FeF2 (rutile, P42/mnm): ordered moment 3.93 μB (single crystal, for Fe, high-energy nonresonant magnetic x-ray diffraction)."], "structure": {"cell": {"a": 4.819, "b": 5.621, "c": 5.411}, "sites": [["Fe", "4c", 0, 0.1556, 0.25], ["F", "8d", 0.2281, 0.1189, 0.5836]], "relaxed_in": "r²SCAN+U (U = 2.5 eV on Fe)", "starting_structure": "a calculated one from the Alexandria database"}, "ground_state": {"method": "r²SCAN+U", "program": "dft", "energy_above_hull_meV_per_atom": 24, "band_gap_eV": 2.78, "magnetic_order": "antiferromagnetic"}, "notes_on_the_results": {"notes": ["The valence bands are as high at the zone-boundary point k = (0, 0.5, 0), to within 0.01 eV.", "The remaining notes are on the crystal's structure and ground state.", "The crystal lies 24 meV per atom above another structure of this formula, a measured one (COD 9007536) in space group P4_2/mnm."]}, "run_times": {"this_property": ["HSE06 single point with band energies (12 atoms, 54 k-points, bands at 6 k-points, spin-polarised): 31 s on 16 vCPUs (AMD EPYC)."]}}